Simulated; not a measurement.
{"formula": "Fe2CoGe", "space_group": "F-43m", "property": "magnetic moments under pressure", "method": {"name": "r²SCAN, from cells of slightly less and more volume with the shape and atoms relaxed, at 0 K", "program": "dft", "known_error": "In our tests of r²SCAN on three strongly magnetic metals, the net moment's fall with pressure was within 12% of the measured one in two of them, but three times too small in YFe₂, and in 29 crystals whose d ln m/d ln V was 1 or more, another meta-GGA found no magnetic order in half, and typically differed by a factor of two in the rest."}, "notes": ["The remaining notes are on the crystal's structure and ground state.", "r²SCAN puts the magnetic metals Cr, Fe and Co too low in energy beside many of their compounds, so one that has been made can seem unstable, most of all where that element is among its competing phases.", "r²SCAN can give a metal moments that are too large, or that the real one lacks, and can choose the wrong order."], "values": {"log_moment_slope_with_log_volume": 1.14, "hydrostatic_bulk_modulus_GPa": 182}, "structure": {"cell": {"a": 5.692}, "sites": [["Fe", "4a", 0, 0, 0], ["Fe", "4c", 0.25, 0.25, 0.25], ["Co", "4b", 0.5, 0.5, 0.5], ["Ge", "4d", 0.75, 0.75, 0.75]], "relaxed_in": "r²SCAN", "starting_structure": "a calculated one from the Materials Cloud three-dimensional crystals database, as copied in the data set Massive Atomic Diversity"}, "ground_state": {"method": "r²SCAN", "program": "dft", "energy_above_hull_meV_per_atom": 47, "magnetic_order": "ferromagnetic"}, "notes_on_the_results": {"notes": ["With 2% less and more volume (steps of 0.02 in ln V), and the shape and atoms relaxed, in the same magnetic order, the pressure changes by +3.76 and −3.53 GPa, which is a bulk modulus of 182 GPa.", "The integral of the spin density's size, which is 1.66 μB per atom, changes by −2.48% when squeezed and by +2.07% when stretched, so d ln m/d ln V is 1.14. The net moment changes by −0.146 and +0.116 μB per formula unit."]}, "run_times": {"this_property": ["r²SCAN relaxation in a fixed cell, 3 runs (4 atoms, 17×17×17 k-mesh, spin-polarised, 1 step): 13 to 21 s each on 16 vCPUs, summing to 50 s."]}}